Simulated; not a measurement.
{"formula": "Hf4ZnGa10Al", "space_group": "P4mm", "property": "relaxed structure and formation energy", "method": {"name": "r²SCAN", "program": "dft", "known_error": "On alloys and other crystals with few anions or none in our tests, it missed measured formation enthalpies by 0.05 eV per atom and volumes by 1.5% on average. Its competing phases and elements may have used any of our builds. Put on one zero, their energies agreed within 0.13 meV per atom in nine of ten, but about one magnetic run in fifty ended in another state."}, "notes": ["A learned potential took the relaxation's first steps, and DFT finished it. No distortion of lower symmetry was looked for, except any that an order of spins or orbitals brings, so the crystal may be unstable against one.", "The values with spin–orbit coupling rest on a further run, with no atom moved. All the others leave it out.", "The hull is built from a list of measured and predicted phases of these elements, in the same method. Most of those were relaxed by a learned potential and then loosely by DFT, which in a few left the potential's cell as it was.", "In our tests the cohesive energies of 22 transition metals missed by 0.4 eV per atom on average, and a compound carries its elements' errors in proportion.", "The states at the Fermi level are averaged over about 0.1 eV.", "A label such as Hf1 counts that element's sites, in the structure's order.", "Our list of phases has no other structure of this formula, so none was compared."], "structure": {"cell": {"a": 3.942, "c": 17.108}, "sites": [["Hf", "1a", 0, 0, 0], ["Hf", "1a", 0, 0, 0.2357], ["Hf", "1b", 0.5, 0.5, 0.5007], ["Hf", "1b", 0.5, 0.5, 0.7364], ["Zn", "1a", 0, 0, 0.4955], ["Ga", "1a", 0, 0, 0.7388], ["Ga", "1b", 0.5, 0.5, 0.2473], ["Ga", "2c", 0.5, 0, 0.1175], ["Ga", "2c", 0.5, 0, 0.373], ["Ga", "2c", 0.5, 0, 0.6157], ["Ga", "2c", 0.5, 0, 0.8696], ["Al", "1b", 0.5, 0.5, 0.9936]], "relaxed_in": "r²SCAN", "before_relaxation": {"source": "a calculated one, made by putting other elements into a structure from the Materials Project or the Crystallography Open Database and relaxing it with the learned potential PET-OMat", "space_group": "P4mm", "cell": {"a": 3.997, "c": 17.246}, "sites": [["Hf", "1a", 0, 0, 0], ["Hf", "1a", 0, 0, 0.2368], ["Hf", "1b", 0.5, 0.5, 0.5002], ["Hf", "1b", 0.5, 0.5, 0.7366], ["Zn", "1a", 0, 0, 0.4962], ["Ga", "1a", 0, 0, 0.7411], ["Ga", "1b", 0.5, 0.5, 0.2467], ["Ga", "2c", 0.5, 0, 0.118], ["Ga", "2c", 0.5, 0, 0.373], ["Ga", "2c", 0.5, 0, 0.616], ["Ga", "2c", 0.5, 0, 0.87], ["Al", "1b", 0.5, 0.5, 0.9944]]}}, "values": {"formation_energy_eV_per_atom": -0.399, "energy_above_hull_meV_per_atom": 24, "cohesive_energy_eV_per_atom": 4.08, "band_gap_eV": 0.0, "states_at_fermi_level_per_eV_per_atom": 0.21, "unenhanced_sommerfeld_coefficient_mJ_per_K2_per_mol_of_atoms": 0.51, "density_g_per_cm3": 9.39, "volume_Å3_per_atom": 16.62, "magnetic_order": "none", "formation_energy_with_spin_orbit_eV_per_atom": -0.397, "band_gap_with_spin_orbit_eV": 0.0, "states_at_fermi_level_with_spin_orbit_per_eV_per_atom": 0.22, "dimensions_of_bonding": 3, "is_polar": true, "nearest_neighbours_Å": {"Hf–Ga": 2.78, "Ga–Ga": 2.79, "Hf–Al": 2.79, "Hf–Zn": 2.79}, "neighbours": {"Hf1": "4 Al at 2.79 Å and 8 Ga (4 at 2.82 and 4 at 2.98 Å) [cuboctahedron]", "Hf2 and Hf4": "12 Ga at 2.79 to 3.07 Å [cuboctahedron]", "Hf3": "8 Ga (4 at 2.78 and 4 at 2.94 Å) and 4 Zn at 2.79 Å [cuboctahedron]", "Zn": "4 Hf at 2.79 Å and 8 Ga (4 at 2.85 and 4 at 2.88 Å) [cuboctahedron]", "Ga1 and Ga2": "4 Hf at 2.79 Å and 8 Ga at 2.89 to 2.98 Å [cuboctahedron]", "Ga3 and Ga6": "6 Ga at 2.79 to 2.98 Å, 4 Hf at 2.82 to 3.01 Å and 2 Al at 2.89 to 2.90 Å [cuboctahedron]", "Ga4": "6 Ga (4 at 2.79 and 2 at 2.92 Å), 2 Zn at 2.88 Å and 4 Hf (2 at 2.94 and 2 at 3.07 Å) [cuboctahedron]", "Ga5": "4 Hf (2 at 2.78 and 2 at 2.86 Å), 6 Ga (4 at 2.79 and 2 at 2.89 Å) and 2 Zn at 2.85 Å [cuboctahedron]", "Al": "4 Hf at 2.79 Å and 8 Ga (4 at 2.89 and 4 at 2.90 Å) [cuboctahedron]"}, "shortest_distances_of_other_pairs_Å": {"Hf–Hf": 3.94, "Zn–Zn": 3.94, "Al–Al": 3.94}, "lowest_mixture_of_other_formulas": [{"formula": "HfGa3", "space_group": "I4/mmm", "share_of_atoms": 0.5, "formation_energy_eV_per_atom": -0.412, "structure_is_from": "the Materials Project"}, {"formula": "HfGa2Al", "space_group": "I-4m2", "share_of_atoms": 0.25, "formation_energy_eV_per_atom": -0.445, "structure_is_by_analogy": true}, {"formula": "HfZnGa2", "space_group": "P4/mmm", "share_of_atoms": 0.25, "formation_energy_eV_per_atom": -0.422, "structure_is_by_analogy": true}], "energy_above_that_mixture_meV_per_atom": 24}, "notes_on_the_results": {"notes": ["The formation energy is relative to hcp Hf, hcp Zn, α-Ga and fcc Al.", "No lower state came from starting with parallel spins."]}, "run_times": {"relaxation_and_ground_state": ["The learned potential PET-MAD, first guess at the structure, which DFT may not use (16 atoms): 17 s on 4 vCPUs (AMD EPYC).", "r²SCAN single point, 5 runs (16 atoms): from 24 s (128 k-points, light settings) to 67 s (128 k-points, spin-polarised, light settings) on 4 vCPUs, summing to 3.5 min.", "r²SCAN relaxation (16 atoms, 196 k-points, 6 steps): 77 s on 4 vCPUs (Intel Xeon 6975P-C).", "r²SCAN single point with band energies (16 atoms, 196 k-points, bands at 111 k-points): 49 s on 4 vCPUs (AMD EPYC 9R45).", "r²SCAN single point with density of states (16 atoms, 98 k-points, 784-point k-mesh for the density of states): 74 s on 4 vCPUs (Intel Xeon 6975P-C).", "r²SCAN+SOC single point with density of states (16 atoms, 98 k-points, 784-point k-mesh for the density of states): 6.8 min on 4 vCPUs (Intel Xeon 6975P-C).", "Together these used 56 vCPU-minutes."]}}